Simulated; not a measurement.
{"formula": "ZnCr2O4", "space_group": "Fd-3m", "property": "refractive index and optical absorption", "method": {"name": "r²SCAN+U by independent particles, moved to HSE06's gap, without excitons, local fields, phonons or spin–orbit coupling", "program": "dft", "known_error": "We have no test on magnets, and in our tests on 54 other crystals with direct gaps over 1.2 eV, it missed the refractive index measured below the gap by 3% on average."}, "notes": ["In a magnet one shift for all transitions is crude, and those within an ion's own shell, which colour many such crystals, are missing. Its magnetic order, with its orbitals, has less symmetry than the given structure, and so adds to any difference between polarisations. Domains, or warmth, would average that part out.", "The onsets share the error of HSE06's gap. In our tests on 44 magnetic insulators of 3d metals, HSE06 missed the measured gap, mostly an edge of absorption, by 0.7 eV on average, and was usually too wide.", "The remaining notes are on the crystal's structure and ground state.", "In our tests on oxides, the gap in r²SCAN with a U missed measured ones by 0.5 eV on average, and was about as often too wide as too narrow.", "r²SCAN+U can choose the wrong magnetic order, or give one to a crystal that really has none."], "caution": "Some of these results are doubtful; see the notes after them.", "structure": {"origin_choice": 2, "cell": {"a": 8.33}, "sites": [["Zn", "8a", 0.125, 0.125, 0.125], ["Cr", "16d", 0.5, 0.5, 0.5], ["O", "32e", 0.2611, 0.2611, 0.2611]], "relaxed_in": "r²SCAN+U (U = 1 eV on Cr)", "starting_structure": "a measured one from the Crystallography Open Database"}, "values": {"refractive_index_at_long_wavelengths": 2.07, "electronic_permittivity": 4.26, "refractive_index_at_589_nm": 2.11, "abbe_number": 33, "onset_of_direct_absorption_at_1_per_μm_eV": 4.97, "onset_above_band_gap_eV": 0.38, "onset_of_direct_absorption_at_10_per_μm_eV": 5.21, "direct_absorption_at_589_nm_per_μm": 0, "efficiency_of_an_ideal_solar_cell_0.5_μm_thick_by_direct_absorption_percent": 0.0}, "ground_state": {"method": "r²SCAN+U", "program": "dft", "energy_above_hull_meV_per_atom": 0, "magnetic_order": "antiferromagnetic"}, "notes_on_the_results": {"notes": ["Every transition is moved up by 1.50 eV, which makes the least direct gap 4.59 eV, as in HSE06. That is also its band gap.", "The transition across r²SCAN+U's least direct gap is forbidden or nearly so: its Kane energy 2|p|²/m is under 0.01 eV. The first transition at that point whose mean Kane energy is 1 eV or more lies 2.23 eV higher.", "Direct absorption that is under 1 per μm, but can still matter in a thick piece, begins at the least direct gap of 4.59 eV.", "Some polarisation reaches 1 per μm at 4.95 eV, and at 5.06 eV all of them do, a spread of 0.11 eV.", "Up to 12 eV, the mean ε₂, smoothed, has peaks of 2.4 at 5.9 eV, 7.9 at 7.6 eV and 6.7 at 9.2 eV.", "The order of its spins splits polarisations that the given structure makes alike, so the spread of the onsets is unsure, and the birefringence may owe something to that order.", "The remaining notes are on the crystal's structure and ground state.", "In its magnetic order, a distortion strains the crystal by up to 0.2%, which is averaged out in the structure that is given."]}, "run_times": {"this_property": ["HSE06 single point (28 atoms, 32 k-points, spin-polarised): 5.0 min on 16 vCPUs (Intel Xeon).", "r²SCAN+U single point with independent-particle optics, 2 runs (28 atoms, 150 k-points, spin-polarised): 56 s (1 k-point for the optics, 80 empty bands) and 32 min (110 empty bands) on 16 vCPUs.", "Together these used 10 vCPU-hours."]}}